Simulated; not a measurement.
{"formula": "Mg4NiGa", "space_group": "I4/mcm", "property": "orbital make-up of the electronic states", "method": {"name": "r²SCAN, with Löwdin's projections of the states", "program": "our DFT code", "known_error": "In our tests on 61 crystals, our DFT code and VASP agreed within 0.05 eV on a centre and 1 point on a share nine times in ten, but another choice of orbitals often changes a share by 10 to 60% of itself, and typically moves a centre by 0.1 eV, or by 0.3 for an early metal's d and 0.7 for a metal's p."}, "notes": ["Our DFT code projects the states on free atoms' orbitals, made orthogonal by Löwdin's method, and our own script averages over energy, so counts and shares are approximate.", "A shell's centre is the mean energy of the middle 80% of its filled states, over all its element's atoms, and its marks are the means around their 10% and 90% points. Its count includes its share of the bonds, so a formally empty shell has one too.", "Energies are from the Fermi level, and states are counted down to −12 eV, or −17 for Ga 4s and Ga 4p. A shell may have gaps between its marks, so its centre is a mean and needn't be a level. Weight in a distant band can pull a mark far out, and the centre too.", "Densities of states are of both spins, and are converged to about 5%, except beside narrow peaks and in dips. Those at the Fermi level are averaged over about 0.1 eV, so beside a steep edge they take in its tail."], "caution": "Some of these results are doubtful; see the notes after them.", "values": {"filled_shells": {"Ni 3d": {"electrons_per_atom": 9.1, "centre_eV": -1.79, "lower_mark_eV": -2.6, "upper_mark_eV": -0.9}, "Ga 4s": {"electrons_per_atom": 1.6, "centre_eV": -6.73, "lower_mark_eV": -8.3, "upper_mark_eV": -2.9}, "Ga 4p": {"electrons_per_atom": 3.6, "centre_eV": -2.69, "lower_mark_eV": -5.1, "upper_mark_eV": -0.6}}, "states_at_the_fermi_level_per_eV_per_atom": 0.37, "mean_states_per_eV_per_atom_in_ranges_from_the_fermi_level": {"−1.5 to 0 eV": 0.54, "−0.3 to 0 eV": 0.33, "0 to 0.3 eV": 0.37, "0 to 1.5 eV": 0.38}, "shares_at_the_fermi_level_percent": {"Ga 4p": 22, "Ni 3d": 21, "Ga 4s": 4, "the rest": 54}, "states_at_the_fermi_level_per_eV_per_atom_of_its_element": {"Ni 3d": 0.46, "Ga 4s": 0.083, "Ga 4p": 0.49}}, "structure": {"cell": {"a": 6.437, "c": 10.815}, "sites": [["Mg", "16l", 0.1723, 0.6723, 0.1376], ["Ni", "4a", 0, 0, 0.25], ["Ga", "4c", 0, 0, 0]], "relaxed_in": "r²SCAN", "starting_structure": "a calculated one from the Alexandria database"}, "ground_state": {"method": "r²SCAN", "program": "our DFT code", "energy_above_hull_meV_per_atom": 87, "magnetic_order": "none"}, "notes_on_the_results": {"notes": ["Within 1.5 eV of the Fermi level the density of states, per eV and atom and averaged over about 0.1 eV, is highest (0.83) at the lower end of that range. Within 1.5 eV of the Fermi level it is lowest (0.32) at −0.15 eV.", "The rest of the states lies in shells that aren't named, such as most elements' outer s, or in no orbital, as between the atoms. At the Fermi level it is so large that the named shells are a poor description. Most metals' empty p shells aren't projected on, so their neighbours' counts and shares take in part of that weight.", "The remaining notes are on the crystal's structure and ground state.", "Another structure of this formula, one from Alexandria in space group C2/c, lies 16 meV per atom below the crystal."]}, "run_times": {"this_property": ["Our DFT code, r²SCAN single point with density of states (12 atoms, 7×7×7 k-mesh, 12×12×12 k-mesh for the density of states): 27 s on 16 vCPUs (Intel Xeon)."]}}